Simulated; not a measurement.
{"formula": "K3I2Br", "space_group": "P-3m1", "property": "orbital make-up of the electronic states", "method": {"name": "r²SCAN+rVV10, with Löwdin's projections of the states", "program": "our DFT code", "known_error": "In our tests on 61 crystals, our DFT code and VASP agreed within 0.05 eV on a centre and 1 point on a share nine times in ten, but another choice of orbitals often changes a share by 10 to 60% of itself, and typically moves a centre by 0.1 eV, or by 0.3 for an early metal's d and 0.7 for a metal's p."}, "notes": ["Our DFT code projects the states on free atoms' orbitals, made orthogonal by Löwdin's method, and our own script averages over energy, so counts and shares are approximate.", "A shell's centre is the mean energy of the middle 80% of its filled states, over all its element's atoms, and its marks are the means around their 10% and 90% points. Its count includes its share of the bonds, so a formally empty shell has one too.", "Energies are from the valence-band top, and states are counted down to −17 eV. A shell may have gaps between its marks, so its centre is a mean and needn't be a level. Weight in a distant band can pull a mark far out, and the centre too.", "The shares of the highest filled and the lowest empty state are means over any states that are degenerate with them. Those within 0.3 eV can differ, since a flatter band nearby can outweigh that state.", "These states are calculated without spin–orbit coupling, which would split Br 4p and I 5p.", "The remaining notes are on the crystal's structure and ground state.", "The gap of a halide in r²SCAN+rVV10 is typically 25 to 35% too narrow, by our tests.", "With spin–orbit coupling a gap in r²SCAN+rVV10 is usually too narrow, so it needn't be nearer the real one than the gap without."], "caution": "Some of these results are doubtful; see the notes after them.", "values": {"filled_shells": {"K 3p": {"electrons_per_atom": 6.0, "centre_eV": -12.24, "lower_mark_eV": -12.3, "upper_mark_eV": -12.1}, "I 5p": {"electrons_per_atom": 5.7, "centre_eV": -0.57, "lower_mark_eV": -1.1, "upper_mark_eV": -0.2}, "Br 4p": {"electrons_per_atom": 5.8, "centre_eV": -1.24, "lower_mark_eV": -1.6, "upper_mark_eV": -0.8}}, "shares_within_0.3_eV_of_the_valence_band_top_percent": {"I 5p": 97, "Br 4p": 2, "the rest": 1}, "shares_within_0.3_eV_of_the_conduction_band_bottom_percent": {"I 5p": 2, "Br 4p": 1, "the rest": 97}, "shares_of_the_highest_filled_state_percent": {"I 5p": 98, "Br 4p": 2, "the rest": 1}, "shares_of_the_lowest_empty_state_percent": {"the rest": 100}}, "structure": {"cell": {"a": 4.842, "c": 11.87}, "sites": [["K", "1a", 0, 0, 0], ["K", "2d", "1/3", "2/3", 0.3495], ["I", "2d", "1/3", "2/3", 0.8252], ["Br", "1b", 0, 0, 0.5]], "relaxed_in": "r²SCAN+rVV10", "starting_structure": "a calculated one from the Materials Project"}, "ground_state": {"method": "r²SCAN+rVV10", "program": "our DFT code", "energy_above_hull_meV_per_atom": 5, "magnetic_order": "none"}, "notes_on_the_results": {"notes": ["The highest energy at which K 3p holds most of the states is −12.10 eV, and the next band begins 1.30 eV above that.", "The rest of the states lies in shells that aren't named, such as most elements' outer s, or in no orbital, as between the atoms. At the conduction-band bottom it is so large that the named shells are a poor description. Most metals' empty p shells aren't projected on, so their neighbours' counts and shares take in part of that weight."]}, "run_times": {"this_property": ["Our DFT code, r²SCAN+rVV10 single point with density of states (6 atoms, 108 k-points, 845-point k-mesh for the density of states): 11 s on 16 vCPUs (Intel Xeon)."]}}